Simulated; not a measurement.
{"formula": "Ba2In2O5", "space_group": "Ima2", "property": "barrier to an ion's migration", "of": {"ion": "Ba", "charge": 2, "mechanism": "vacancy", "path": "the easiest that leads in all three directions"}, "method": {"name": "r²SCAN in a supercell, on paths from nudged elastic bands in the learned potential PET-MAD", "program": "The DFT code, with UPET 0.3.1 and ASE 3.30 for the paths", "known_error": "For doubly charged ions in crystals without moments we have compared only four barriers with measurements, which plain r²SCAN missed by 0.1 to 0.3 eV, three of them too low."}, "notes": ["The barrier is the least energy, above the lowest form of one isolated vacancy, at which the hops that were found join into one network in three directions. The energy to make the vacancy, its binding to other defects, and zero-point motion are left out.", "The supercell has 72 atoms and repeats every 8.6 Å, with the crystal's lattice held. The vacancy is made by removing Ba²⁺, against a uniform background charge, so no polaron goes with it.", "The potential's own figures and the size corrections come from structures that the learned potential PET-MAD relaxed and DFT didn't. The potential was trained on r²SCAN, and has no notion of charge.", "Each energy has its own size correction, for the strain between the defect and its periodic copies, which the potential finds in a cell of 288 atoms. By a sum over point charges, the charge's interaction with its copies makes the barrier too low by about 0.5 eV divided by the static permittivity, which wasn't calculated.", "The search follows a limited number of forms and hops, and can miss a lower path.", "Fixed settings of the search for hops, unless a run says otherwise: BFGS relaxes the defect's forms to 0.015 eV/Å or for 150 steps, whichever comes first. Each hop is first relaxed halfway along, in up to 5 of the roomiest ways past the atoms in between. Only hops that may bear on a barrier, and a few more, get a band, by one of those ways. Another way gets one only if its middle lies below that band's top, so a lower way can be missed. A band starts with 5 to 9 images between its ends, and has springs of 1 eV/Å² and the improved tangent. FIRE moves it to 0.3 eV/Å or for 25 steps, and then, with its top image climbing and looser limits for the others, to 0.04 eV/Å or for 80 steps. A band that passes a resting place is split there. A top image that hasn't settled is then moved on its own, by BFGS. A hop is given up if its ends relax to other places, if over 0.12 eV/Å is left on its top image, or if an atom jumps over 2.2 Å between images. In a larger cell BFGS relaxes each form and saddle to 0.01 eV/Å or for 110 steps, with a saddle kept from moving along its unstable mode, or along its band if none is found. It counts as lost there if its fastest atom's distance to one of its 4 nearest neighbours changes by over 0.3 Å. Any band still running 120 minutes into the search is stopped, and so is any relaxation at 180 minutes.", "Fixed settings of the denser bands in PET-MAD: up to 12 hops that still have no saddle, and may decide the easiest path or the barrier that was asked for, get such bands from two starts, and keep the lower. Those have 7 to 35 images between their ends, whatever number the run has set, and springs of 5 eV/Å². FIRE moves them whole for up to 250 steps, and only then do their top images climb, by BFGS. They are given up 220 minutes into the search, and in this potential the search's other two limits on time are 180 minutes longer than usual.", "Fixed settings of DFT's correction of a hop: it takes up to 10 quasi-Newton steps, which start from the potential's force constants and move no atom over 0.2 Å. They end once the next is predicted to change the energy by under 0.02 eV, or 0.06 after the last that is allowed, and that change is added. A saddle whose first forces reach 0.15 eV/Å (rms) is also tested by a step off it, if any step is left.", "The remaining notes are on the crystal's structure and ground state.", "The gap of an oxide of Zn, Cd, In or tetravalent Sn in r²SCAN is often half the real one."], "caution": "The crystal's structure or ground state is in some doubt; see the notes after the results.", "structure": {"cell": {"a": 16.709, "b": 6.135, "c": 5.983}, "sites": [["Ba", "8c", 0.1089, 0.0153, 0], ["In", "4a", 0, 0, 0.4952], ["In", "4b", 0.25, 0.5633, 0.0263], ["O", "4b", 0.25, 0.6332, 0.3687], ["O", "8c", 0.0081, 0.7459, 0.2488], ["O", "8c", 0.1371, 0.0537, 0.4742]], "relaxed_in": "r²SCAN", "starting_structure": "a calculated one from the Materials Project"}, "values": {"barrier_in_all_three_directions_eV": 2.48, "hops_calculated_in_DFT": [{"between": "two Ba sites", "length_Å": 4.71, "direction": "along a", "saddle_above_the_lowest_form_eV": 2.05}, {"between": "two Ba sites", "length_Å": 3.65, "direction": "along a", "saddle_above_the_lowest_form_eV": 2.48}], "neighbours_of_the_moving_ion": {"at_the_limiting_saddle": "4 O at 2.45 Å and 4 In at 3.06 to 3.15 Å", "nearest_other_atom_there": "O at 3.63 Å", "nearest_O_there_had_they_not_moved": "2.11 to 2.18 Å", "nearest_O_when_it_is_on_its_lattice_site": "7 at 2.65 to 2.89 Å"}, "size_correction_in_the_barrier_eV": -0.21, "by_the_learned_potential_alone": {"barrier_in_all_three_directions_eV": 2.67, "energies_along_the_limiting_hop_without_size_correction_eV": [0.0, 0.61, 2.06, 2.89, 2.06, 0.62, 0.01], "limiting_hop_bows_by_Å": 0.0}}, "ground_state": {"method": "r²SCAN", "program": "dft", "energy_above_hull_meV_per_atom": 1, "magnetic_order": "none"}, "notes_on_the_results": {"notes": ["The path also needs 1 other kind of hop, with a lower saddle, which this calculation left to the potential.", "On the potential's vacancy and saddle, r²SCAN found forces of 0.21 eV/Å (rms). Relaxing them in r²SCAN moved atoms by up to 0.05 Å. That took 1 step for the vacancy and 1 step for the saddle.", "Of 7 candidate hops, the potential has a finished band for 6. The search dropped 1 of the 7 beforehand, for lying over about 5 eV halfway or for sliding to another resting place. With no correction for the cell's size, it has the limiting hop's top at 2.89 eV. The lowest hops that this calculation left to the potential are one of 4.15 Å along ⟨011⟩, with its top at 1.96 eV; one of 4.42 Å along ⟨011⟩, at 2.86 eV.", "The easiest path, which crosses the crystal along c, takes 1.74 eV, by a calculation that rests partly on structures which only the potential relaxed.", "In the supercell the potential has 1.96 eV for the saddle that limits its own easiest path, and on the same structures, with no atom moved, a second potential, PET-OMat, has 1.91 eV.", "The remaining notes are on the crystal's structure and ground state.", "Learned potentials relaxed some other structures of this formula and put them higher, and DFT didn't calculate them, so one may still be lower."]}, "run_times": {"this_property": ["The learned potential PET-MAD, relaxations and nudged elastic bands for a vacancy's hops, then single points of the smaller cell in PET-OMat (71 atoms, at least 6 paths, minima and saddles relaxed again with 287 atoms): 32 min on 16 vCPUs (AMD EPYC).", "The learned potential PET-MAD, finite-difference Hessian to precondition DFT's steps, 3 runs (71 atoms): 56 to 63 s each on 4 vCPUs (AMD EPYC), summing to 3.0 min.", "r²SCAN single point, 7 runs (71 atoms, 1 k-point, charged cell): 25 to 27 s each on 4 vCPUs (AMD EPYC), summing to 3.0 min.", "Together these used 9.1 vCPU-hours."]}}